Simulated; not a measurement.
{"formula": "BaLaCrTiO6", "space_group": "F-43m", "property": "relaxed structure and formation energy", "method": {"name": "r²SCAN+U (U = 1 eV on Cr and 1.4 eV on Ti)", "program": "dft", "known_error": "On oxides and halides with a U in our tests, it missed measured formation enthalpies by 0.03 eV per atom and volumes by 1% on average. Its competing phases and elements may have used one too. Put on one zero, their energies agreed within 0.13 meV per atom in nine of ten, but about one magnetic run in fifty ended in another state."}, "notes": ["A learned potential took the relaxation's first steps, and DFT finished it. No distortion of lower symmetry was looked for, except any that an order of spins or orbitals brings, so the crystal may be unstable against one.", "The hull is built from a list of measured and predicted phases of these elements, in the same method. Most of those were relaxed by a learned potential and then loosely by DFT, which in a few left the potential's cell as it was.", "The energies of the metals with a U, and of O₂, F₂ and Cl₂, each have a shift that is fitted to measured formation enthalpies.", "The formation energy is relative to bcc Ba, double hcp La, Cr's fitted energy, Ti's fitted energy and O₂'s fitted energy.", "Our list of phases has no other structure of this formula, so none was compared.", "The relaxed crystal is itself among the listed phases, one from the Materials Project.", "Its gap is called direct or indirect in the zone of the magnetic cell, which is twice as large as the crystal's primitive cell and folds its bands.", "In our tests on oxides, the gap in r²SCAN with a U missed measured ones by 0.5 eV on average, and was about as often too wide as too narrow.", "r²SCAN+U can choose the wrong magnetic order, or give one to a crystal that really has none."], "values": {"formation_energy_eV_per_atom": -3.268, "energy_above_hull_meV_per_atom": 37, "band_gap_eV": 2.14, "gap_is_direct": false, "least_direct_gap_eV": 2.38, "density_g_per_cm3": 6.41, "volume_Å3_per_atom": 12.22, "magnetic_order": "antiferromagnetic", "kind_of_order_is_decided_in_this_method": true, "net_moment_μB_per_formula_unit": 0.0, "dimensions_of_bonding": 3, "is_polar": false, "nearest_neighbours_Å": {"Ti–O": 1.96, "Cr–O": 1.98, "Ba–O": 2.79, "La–O": 2.79}, "neighbours": {"Ba": "12 O at 2.79 Å [BaO₁₂ cuboctahedron]", "La": "12 O at 2.79 Å [LaO₁₂ cuboctahedron]", "Cr": "6 O at 1.98 Å [CrO₆ octahedron]", "Ti": "6 O at 1.96 Å [TiO₆ octahedron]", "O": "1 Ti at 1.96 Å, 1 Cr at 1.98 Å (Ti–O–Cr 180°), 2 Ba at 2.79 Å and 2 La at 2.79 Å"}, "shortest_distances_of_other_pairs_Å": {"Ba–Cr": 3.41, "Ba–Ti": 3.41, "La–Cr": 3.41, "La–Ti": 3.41, "Ba–La": 3.94, "Cr–Ti": 3.94}, "lowest_mixture_of_other_formulas": [{"formula": "BaTiO3", "space_group": "R3m", "share_of_atoms": 0.5, "formation_energy_eV_per_atom": -3.412, "structure_is_from": "the Materials Project"}, {"formula": "LaCrO3", "space_group": "Pnma", "share_of_atoms": 0.5, "formation_energy_eV_per_atom": -3.199, "structure_is_from": "the Materials Project"}], "energy_above_that_mixture_meV_per_atom": 37}, "structure": {"cell": {"a": 7.877}, "sites": [["Ba", "4a", 0, 0, 0], ["La", "4b", 0.5, 0.5, 0.5], ["Cr", "4c", 0.25, 0.25, 0.25], ["Ti", "4d", 0.75, 0.75, 0.75], ["O", "24g", 0.5016, 0.25, 0.25]], "relaxed_in": "r²SCAN+U (U = 1 eV on Cr and 1.4 eV on Ti)", "before_relaxation": {"source": "a calculated one from the Materials Project", "space_group": "F-43m", "cell": {"a": 7.965}, "sites": [["Ba", "4a", 0, 0, 0], ["La", "4b", 0.5, 0.5, 0.5], ["Cr", "4c", 0.25, 0.25, 0.25], ["Ti", "4d", 0.75, 0.75, 0.75], ["O", "24g", 0.5024, 0.25, 0.25]]}}, "notes_on_the_results": {"notes": ["Through its 12 O, Ba shares faces with 6 La, 4 Cr and 4 Ti, and corners with 12 Ba. Through its 12 O, La shares faces with 6 Ba, 4 Cr and 4 Ti, and corners with 12 La. Through its 6 O, Cr shares faces with 4 Ba and 4 La, and corners with 6 Ti. Through its 6 O, Ti shares faces with 4 Ba and 4 La, and corners with 6 Cr.", "Occupations of the d shells' natural orbitals, out of 1 for each spin, with U = 1 eV on Cr and 1.4 eV on Ti: Cr, majority 0.98, 0.97 × 2, 0.30 × 2 and minority 0.24 × 2, 0.11 × 3; Ti, majority 0.28 × 2, 0.20, 0.19 × 2 and minority 0.29, 0.28, 0.19 × 2, 0.17."]}, "run_times": {"relaxation_and_ground_state": ["r²SCAN+U single point, 7 runs (spin-polarised): from 10 s (10 atoms, 4×4×4 k-mesh, light settings) to 17 s (20 atoms, 32 k-points, light settings) on 4 vCPUs (AMD EPYC), summing to 97 s.", "r²SCAN+U single point (20 atoms, 216 k-points, spin-polarised): 14 s on 16 vCPUs (AMD EPYC).", "r²SCAN+U relaxation (10 atoms, 4×4×4 k-mesh, spin-polarised, 5 steps): 17 s on 4 vCPUs (AMD EPYC).", "r²SCAN+U single point (10 atoms, 4×4×4 k-mesh, light settings): 6 s on 4 vCPUs (AMD EPYC).", "r²SCAN+U single point with band energies, 2 runs (20 atoms, 216 k-points, spin-polarised): 20 s (bands at 16 k-points) and 29 s (bands at 49 k-points) on 16 vCPUs (AMD EPYC).", "Together these used 25 vCPU-minutes."]}}